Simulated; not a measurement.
{"formula": "Y3ONTe2", "space_group": "Pnma", "property": "refractive index and optical absorption", "method": {"name": "r²SCAN by independent particles, moved to HSE06's gap, without excitons, local fields, phonons or spin–orbit coupling", "program": "dft", "known_error": "In our tests on 54 crystals with direct gaps over 1.2 eV, it missed the refractive index measured below the gap by 3% on average, while Abbe numbers were about a quarter too high, and absorption near the edge was often only half the measured."}, "notes": ["If p, d or f levels of Te form a band edge, spin–orbit coupling mixes them, which can brighten a weak or forbidden transition, though not one that parity forbids, and can shrink the spread between polarisations.", "The onsets share the error of HSE06's gap. In our tests on 150 semiconductors to which it gave 1 to 4 eV, HSE06 missed the measured gap by 0.3 eV on average, and was up to about 1 eV too narrow in ionic ones.", "Coordinates of k are in the reciprocal axes of the conventional cell.", "The remaining notes are on the crystal's structure and ground state.", "The gap in r²SCAN is typically 20 to 30% too narrow, by our tests."], "caution": "Some of these results are doubtful; see the notes after them.", "values": {"refractive_index_at_long_wavelengths": 2.67, "electronic_permittivity": 7.11, "refractive_index_at_589_nm": 3.11, "refractive_index_at_589_nm_by_polarisation": {"along a": 2.9, "along b": 3.53, "along c": 2.85}, "birefringence_at_long_wavelengths": 0.1, "birefringence_at_589_nm": 0.683, "abbe_number": null, "onset_of_direct_absorption_at_1_per_μm_eV": 2.04, "onset_above_band_gap_eV": 0.26, "onset_of_direct_absorption_at_10_per_μm_eV": 2.27, "direct_absorption_at_589_nm_per_μm": 1.8, "efficiency_of_an_ideal_solar_cell_0.5_μm_thick_by_direct_absorption_percent": 20.8}, "structure": {"cell": {"a": 13.313, "b": 4.056, "c": 12.116}, "sites": [["Y", "4c", 0.0199, 0.25, 0.1193], ["Y", "4c", 0.1881, 0.25, 0.853], ["Y", "4c", 0.395, 0.25, 0.1164], ["O", "4c", 0.04, 0.25, 0.9336], ["N", "4c", 0.3688, 0.25, 0.2902], ["Te", "4c", 0.2718, 0.25, 0.5724], ["Te", "4c", 0.4328, 0.25, 0.8491]], "relaxed_in": "r²SCAN", "starting_structure": "a guess, made by putting other elements into another crystal's structure, and relaxing or resizing it with learned potentials"}, "ground_state": {"method": "r²SCAN", "program": "dft", "energy_above_hull_meV_per_atom": 0, "magnetic_order": "none"}, "notes_on_the_results": {"notes": ["Every transition is moved up by 0.35 eV, which makes the least direct gap 1.81 eV, as in HSE06. The band gap in HSE06 is 1.79 eV, and without phonons nothing is absorbed between the two.", "The transition across r²SCAN's least direct gap, at a point near k = (0.22, 0, 0.33), is weak: its Kane energy 2|p|²/m is 0.08 eV, as a mean over polarisations (0.00 along a, 0.23 along b and 0.00 along c). That is summed over the 2 transitions within about 0.03 eV of the lowest. The first transition at that point whose mean Kane energy is 1 eV or more lies 0.35 eV higher.", "Some polarisation reaches 1 per μm at 1.82 eV, and at 2.55 eV all of them do, a spread of 0.72 eV. By axis, it is first reached at 2.55 eV along a, 1.82 eV along b and 2.53 eV along c. In between, the strongest absorption falls back to 0.80 per μm, at 1.97 eV.", "Up to 9 eV, the mean ε₂, smoothed by 0.1 eV, has peaks of 2.5 at 2.3 eV and 11 at 5.1 eV.", "Light of 589 nm lies above the direct gap, so the index there is the real part of a complex one, which we haven't tested and which can change fast with the wavelength. The mean index doesn't rise from 656 nm to 486, where it is 2.93 and 2.82, so it has no Abbe number.", "Sunlight (AM1.5G) offers 20.0 mA/cm² above the band gap of 1.79 eV, of which a film 500 nm thick on a mirror, with no reflection at its front, absorbs 15.2. With only the radiative loss of a perfect absorber with that gap, a film's efficiency would be 20.8%.", "Spin–orbit coupling, which is left out, narrows the least direct gap by 0.07 eV, and may move the onsets by as much."]}, "run_times": {"this_property": ["HSE06 single point with band energies (28 atoms, 24 k-points, bands at 4 k-points): 40 s on 32 vCPUs (AMD EPYC).", "r²SCAN single point with independent-particle optics (28 atoms, 32 k-points, 333 bands, k·p interpolation between the k-points): 3.7 min on 4 vCPUs (AMD EPYC).", "r²SCAN single point with independent-particle optics (28 atoms, 32 k-points, 1 k-point for the optics, 101 empty bands): 61 s on 4 vCPUs (AMD EPYC).", "Together these used 40 vCPU-minutes."]}}